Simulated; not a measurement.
{"series": "Guests making the same hops into vacancies of amorphous Ru₄₆W₂₈N₂₆, in which only the guest changes", "guest": "Mg", "host": "amorphous Ru₄₆W₂₈N₂₆", "what": "One Mg atom on a site of Ru or W, hopping into a vacancy of that site's element beside it. A real glass needn't diffuse by vacancies, which can close up, above all when it's warm.", "method": "Plane-wave PAW DFT in our DFT code, in neutral cells at the host's own lattice, with a Gaussian smearing of 0.1 eV and no vibrational terms. r²SCAN relaxed the atoms to about 0.025 eV/Å, and ran climbing-image elastic bands to 0.06, at the one k-point (¼, ¼, ¼) and without the program's default test that a top has only one unstable direction. Its energies are single points with a search for lower electronic states, on a shifted 2×2×2 mesh, with a smooth cutoff centred on 510 eV, and are extrapolated to no smearing. PBEsol and RPBE have the same structures, scaled to the host's volume in that functional, with no relaxation or search of their own, so a very low barrier can come out negative. They start from r²SCAN's state, or for a foreign guest from V to Ni afresh, with a moment on it.", "search": "The learned potential PET-MAD-S 1.6 tried 24 random vacancies, each with up to three of its nearest like atoms. 22 stayed open at both ends of a hop with a barrier, and each took its easiest such hop. r²SCAN ran 12 of them for the host's own atom, and these are among those that it confirmed. So they aren't a fair sample of all its sites, and probably favour that atom over a guest. A guest starts from that atom's band. The potential also relaxed three bowed paths for it, and r²SCAN ran the lowest that went another way, if that was about as low. Other neighbours' hops, and the vacancy's way back round the guest, weren't tried.", "definitions": "The substitution energy is that of exchanging a host atom for the guest, with both elements as reservoirs. It and the binding count from any lower state to which the host relaxed once its atom was put back (host_settled_by_eV). A vacancy's formation energy is against its own element too. The binding is positive where the guest makes the vacancy cheaper to form. The barrier is the path's top over its start. The activation over the host's own atom is the guest's barrier, less that atom's on the same hop and less the binding. An element's reference is its crystal, relaxed in each functional: hexagonal close-packed Mg; hexagonal close-packed Ru; body-centred cubic W. A rate is (kT/h) exp(−barrier/kT), with that prefactor assumed, for a guest that is already at the start. It ignores the hop back, and so is no rate of diffusion. Neighbours lie within 0.45 Å of the sum of the two covalent radii. Charges and volumes are Bader's, and are null where the program warned of unstable basins at or beside the guest, and for Be, whose charges proved erratic. Moments are Hirshfeld's, and in a host that is otherwise no magnet a small one on the cell alone may be an artefact. atoms_near lists those within 3.6 Å of the guest, by their x, y and z from it in Å. band is at the one k-point, and gives each image's distance of the guest from its start in Å, and its energy in eV. Of the other bands, an unfinished one was usually stopped as too high, so its top is no saddle, and one to no well ends under 0.05 eV below its top. band's_warnings are the program's own codes. estimated_change_at_a_relaxed_volume_eV comes from the pressures and the bulk modulus, and isn't included in any value.", "lab_check": "This sort of host hasn't been checked. In metallic glasses, changes between guests in the main method's mean activation over the host's own atom missed those in measured activation energies of diffusion by 105% of their size.", "known_errors": "Sites differ, and one guest's barriers in one host scatter by a median 60% of their mean. A missed path leaves a barrier too high. Twice as many bowed paths from another seed moved 48 barriers by a mean of 0.000 eV (0.0% of their mean size). Going from the one k-point to the mesh moved 1309 barriers of voids and vacancies by a mean of 0.05 eV (5% of their mean size), and a 3×3×3 mesh then moved 16 voids' barriers by a mean of 0.02 eV (1% of their mean size). VASP's r²SCAN, on the same structures, differed from 23 barriers by a mean of 0.005 eV (0.5% of their mean size). The test of a top's order left 13 voids' barriers unchanged, 12 of them in metallic glasses. Three more, in trial cells of nitrides, gave no comparison, as the repeat found a lower start. No larger cell was tried.", "the_host": {"cells": "3 periodic cells with no surface, chosen from four or five for a low energy and no strong Bragg peak, though so small a cell can be partly ordered or demixed. Learned potentials quenched them from the melt (NEP89, under 1 GPa, at about 9 and 30 K/ps; PET-MAD-S 1.6 at about 200 K/ps), with springs to keep hot anions from pairing. The learned PET-MAD-S 1.6 annealed each briefly and kept whichever of 400 or more local disturbances, swaps of unlike atoms among them, lowered it, and r²SCAN relaxed it to about zero stress. Such a glass can still settle further, and a deposited film can be more porous, less pure or crystalline.", "atoms_in_a_cell": {"N": 28, "Ru": 50, "W": 30}, "in_r²SCAN_without_spin": {"density_g_cm3": 13.04, "one_cell's_rough_bulk_modulus_GPa": 260, "states_at_the_Fermi_level_per_eV_and_atom": 0.58, "mean_Bader_charges_e": {"N": -1.32, "Ru": -0.07, "W": 1.34}}}, "over_the_hops": {"on_Ru_sites": {"substitution_energy_eV": {"count": 2, "mean": {"r²SCAN": -0.21, "PBEsol": -0.07, "RPBE": -0.16}, "r²SCAN's_range": [-0.59, 0.17], "r²SCAN's_standard_error": 0.38, "methods'_agreement_beyond_0.05_eV": {"on_each_member's_sign": {"agree": 2, "disagree": 0}, "on_each_pair's_order": {"agree": 1, "disagree": 0}}}, "binding_to_the_vacancy_eV": null, "barrier_eV": null, "activation_over_the_host's_own_atom_eV": null}, "on_W_sites": {"substitution_energy_eV": {"count": 2, "mean": {"r²SCAN": -0.19, "PBEsol": 0.18, "RPBE": -0.08}, "r²SCAN's_range": [-0.27, -0.11], "r²SCAN's_standard_error": 0.08, "methods'_agreement_beyond_0.05_eV": {"on_each_member's_sign": {"agree": 0, "disagree": 1, "too_close_to_tell": 1}, "on_each_pair's_order": {"agree": 1, "disagree": 0}}}, "binding_to_the_vacancy_eV": {"count": 2, "mean": {"r²SCAN": -0.3, "PBEsol": -0.26, "RPBE": -0.26}, "r²SCAN's_range": [-0.7, 0.1], "r²SCAN's_standard_error": 0.4, "methods'_agreement_beyond_0.05_eV": {"on_each_member's_sign": {"agree": 2, "disagree": 0}, "on_each_pair's_order": {"agree": 1, "disagree": 0}}}, "barrier_eV": {"count": 2, "mean": {"r²SCAN": 0.2, "PBEsol": 0.25, "RPBE": 0.26}, "r²SCAN's_range": [0.19, 0.21], "r²SCAN's_standard_error": 0.01, "methods'_agreement_beyond_0.05_eV": {"on_each_member's_sign": {"agree": 2, "disagree": 0}, "on_each_pair's_order": {"agree": 0, "disagree": 0, "too_close_to_tell": 1}}}, "activation_over_the_host's_own_atom_eV": {"count": 2, "mean": {"r²SCAN": -0.8, "PBEsol": -0.78, "RPBE": -0.79}, "r²SCAN's_range": [-1.07, -0.53], "r²SCAN's_standard_error": 0.27, "methods'_agreement_beyond_0.05_eV": {"on_each_member's_sign": {"agree": 2, "disagree": 0}, "on_each_pair's_order": {"agree": 1, "disagree": 0}}}}}, "hops": [{"hop": 1, "cell": 1, "between_sites_of": "W", "barrier_eV": {"r²SCAN": 0.19, "PBEsol": 0.16, "RPBE": 0.25}, "end_over_start_eV": {"r²SCAN": -0.2, "PBEsol": -0.19, "RPBE": 0.15}, "substitution_energy_eV": {"r²SCAN": -0.11, "PBEsol": 0.33, "RPBE": 0.02}, "binding_to_the_vacancy_eV": {"r²SCAN": 0.1, "PBEsol": 0.37, "RPBE": 0.12}, "activation_over_the_host's_own_atom_eV": {"r²SCAN": -1.07, "PBEsol": -1.24, "RPBE": -1.11}, "barrier_of_the_host's_own_atom_eV": {"r²SCAN": 1.16, "PBEsol": 1.02, "RPBE": 1.23}, "vacancy's_formation_energy_with_no_guest_eV": {"PBEsol": 1.94, "RPBE": 1.07}, "log10_of_the_hop's_rate_per_s": {"100 °C": {"r²SCAN": 10.3, "PBEsol": 10.8, "RPBE": 9.6, "spread": 1.2}, "400 °C": {"r²SCAN": 11.7, "PBEsol": 12.0, "RPBE": 11.3, "spread": 0.7}}, "in_r²SCAN": {"with_no_vacancy": {"distance_from_the_site_Å": 0.5, "neighbours": {"N": {"count": 2, "shortest_Å": 2.02, "mean_Å": 2.09}, "Ru": {"count": 8, "shortest_Å": 2.68, "mean_Å": 2.96}, "W": {"count": 2, "shortest_Å": 2.95, "mean_Å": 3.12}}, "charge_e": 1.66, "volume_Å³": 5.3, "moment_μB": 0.0}, "at_the_start": {"neighbours": {"N": {"count": 2, "shortest_Å": 2.01, "mean_Å": 2.06}, "Ru": {"count": 7, "shortest_Å": 2.6, "mean_Å": 2.92}, "W": {"count": 2, "shortest_Å": 2.78, "mean_Å": 2.98}}, "charge_e": 1.66, "volume_Å³": 5.3, "moment_μB": 0.0, "atoms_near": "N 0.41 1.94 0.30; N 1.79 -0.97 -0.55; Ru 0.68 -2.23 -1.17; Ru -1.83 -2.01 -0.28; W -1.40 2.15 1.07; Ru -0.33 -1.95 2.12; Ru 2.24 -1.41 1.24; Ru -2.86 0.31 -0.56; Ru -2.24 -0.39 2.09; W -1.14 -0.85 -2.84; Ru -1.46 1.85 -2.19; W 0.75 3.25 -1.09"}, "at_the_top": {"neighbours": {"N": {"count": 2, "shortest_Å": 1.99, "mean_Å": 1.99}, "Ru": {"count": 4, "shortest_Å": 2.66, "mean_Å": 2.99}, "W": {"count": 3, "shortest_Å": 2.83, "mean_Å": 2.93}}, "charge_e": 1.66, "volume_Å³": 5.5, "moment_μB": 0.0}, "moving_most_across_the_top": "the guest", "at_the_end": {"neighbours": {"N": {"count": 4, "shortest_Å": 2.06, "mean_Å": 2.11}, "Ru": {"count": 1, "shortest_Å": 2.96, "mean_Å": 2.96}, "W": {"count": 5, "shortest_Å": 2.95, "mean_Å": 3.13}}, "charge_e": 1.72, "volume_Å³": 5.3, "moment_μB": 0.0}, "jump_Å": 2.84, "neighbours_left_behind": 8, "other_atoms_that_moved_over_1_Å": [], "band": [[0.0, 0.0], [0.6, 0.1], [1.1, 0.19], [1.6, 0.02], [1.9, -0.01], [2.1, 0.02], [2.6, -0.13], [2.9, -0.2], [2.9, -0.15], [2.8, -0.23]], "moved_with_spin": false, "rise_in_the_cell's_pressure_from_start_to_top_GPa": -0.34, "estimated_change_at_a_relaxed_volume_eV": {"barrier": 0.0}}}, {"hop": 2, "cell": 1, "between_sites_of": "W", "barrier_eV": {"r²SCAN": 0.21, "PBEsol": 0.34, "RPBE": 0.27}, "end_over_start_eV": {"r²SCAN": -0.89, "PBEsol": -0.72, "RPBE": -0.7}, "substitution_energy_eV": {"r²SCAN": -0.27, "PBEsol": 0.03, "RPBE": -0.18}, "binding_to_the_vacancy_eV": {"r²SCAN": -0.7, "PBEsol": -0.9, "RPBE": -0.65}, "activation_over_the_host's_own_atom_eV": {"r²SCAN": -0.53, "PBEsol": -0.33, "RPBE": -0.47}, "barrier_of_the_host's_own_atom_eV": {"r²SCAN": 1.44, "RPBE": 1.39}, "log10_of_the_hop's_rate_per_s": {"100 °C": {"r²SCAN": 10.0, "PBEsol": 8.3, "RPBE": 9.3, "spread": 1.7}, "400 °C": {"r²SCAN": 11.6, "PBEsol": 10.6, "RPBE": 11.1, "spread": 1.0}}, "in_r²SCAN": {"with_no_vacancy": {"distance_from_the_site_Å": 0.1, "neighbours": {"N": {"count": 3, "shortest_Å": 2.09, "mean_Å": 2.2}, "Ru": {"count": 8, "shortest_Å": 2.68, "mean_Å": 2.91}, "W": {"count": 4, "shortest_Å": 2.93, "mean_Å": 3.01}}, "charge_e": 1.67, "volume_Å³": 4.8, "moment_μB": 0.0}, "at_the_start": {"neighbours": {"N": {"count": 3, "shortest_Å": 1.99, "mean_Å": 2.09}, "Ru": {"count": 7, "shortest_Å": 2.76, "mean_Å": 3.0}, "W": {"count": 3, "shortest_Å": 2.99, "mean_Å": 3.14}}, "charge_e": 1.69, "volume_Å³": 5.0, "moment_μB": 0.0}, "at_the_top": {"neighbours": {"N": {"count": 3, "shortest_Å": 1.91, "mean_Å": 1.96}, "Ru": {"count": 4, "shortest_Å": 2.82, "mean_Å": 3.01}, "W": {"count": 3, "shortest_Å": 3.11, "mean_Å": 3.23}}, "charge_e": 1.71, "volume_Å³": 5.3, "moment_μB": 0.0}, "moving_most_across_the_top": "the guest", "at_the_end": {"neighbours": {"N": {"count": 4, "shortest_Å": 2.0, "mean_Å": 2.09}, "Ru": {"count": 5, "shortest_Å": 2.87, "mean_Å": 3.11}, "W": {"count": 2, "shortest_Å": 3.05, "mean_Å": 3.26}}, "charge_e": 1.71, "volume_Å³": 5.0, "moment_μB": 0.0}, "jump_Å": 2.04, "neighbours_left_behind": 9, "other_atoms_that_moved_over_1_Å": [], "band": [[0.0, 0.0], [0.1, 0.01], [0.3, 0.07], [0.5, 0.13], [0.8, 0.18], [1.1, 0.12], [1.3, -0.09], [1.5, -0.37], [1.8, -0.69], [2.0, -0.87], [2.0, -0.9]], "moved_with_spin": false, "rise_in_the_cell's_pressure_from_start_to_top_GPa": 0.65, "estimated_change_at_a_relaxed_volume_eV": {"barrier": -0.01}}}, {"hop": 3, "cell": 2, "between_sites_of": "Ru", "no_barrier": "From both sites the guest relaxed to within 1 Å of one place, so it makes no hop between them.", "no_binding": "The guest's places with and without the vacancy are 1.8 Å apart, so the difference between two sites would count as binding.", "doubts": ["At the start, the guest lies over 1 Å from its place in the hop of the host's own atom."], "substitution_energy_eV": {"r²SCAN": 0.17, "PBEsol": 0.43, "RPBE": 0.22}, "barrier_of_the_host's_own_atom_eV": {"r²SCAN": 1.18, "PBEsol": 1.12, "RPBE": 1.26}, "vacancy's_formation_energy_with_no_guest_eV": {"r²SCAN": 0.17, "PBEsol": 0.48, "RPBE": 0.08}, "in_r²SCAN": {"with_no_vacancy": {"distance_from_the_site_Å": 0.1, "neighbours": {"N": {"count": 1, "shortest_Å": 2.01, "mean_Å": 2.01}, "Ru": {"count": 7, "shortest_Å": 2.57, "mean_Å": 2.73}, "W": {"count": 3, "shortest_Å": 2.77, "mean_Å": 2.84}}, "charge_e": 1.6, "volume_Å³": 4.7, "moment_μB": 0.0}, "at_the_start": {"neighbours": {"N": {"count": 2, "shortest_Å": 2.04, "mean_Å": 2.2}, "Ru": {"count": 5, "shortest_Å": 2.75, "mean_Å": 2.85}, "W": {"count": 4, "shortest_Å": 2.95, "mean_Å": 3.2}}, "charge_e": 1.64, "volume_Å³": 5.6, "moment_μB": 0.0}}}, {"hop": 4, "cell": 3, "between_sites_of": "Ru", "no_barrier": "The guest hardly rests at its start, as its path rises by under 0.05 eV, on the band or in the single points.", "no_binding": "The pair falls from its start with hardly any barrier, so that is no resting place.", "doubts": ["Some of these results are doubtful; see the notes after them."], "substitution_energy_eV": {"r²SCAN": -0.59, "PBEsol": -0.57, "RPBE": -0.54}, "barrier_of_the_host's_own_atom_eV": {"r²SCAN": 0.61, "PBEsol": 0.64, "RPBE": 0.46}, "host_settled_by_eV": {"r²SCAN": 0.34}, "in_r²SCAN": {"with_no_vacancy": {"distance_from_the_site_Å": 0.2, "neighbours": {"N": {"count": 2, "shortest_Å": 2.08, "mean_Å": 2.22}, "Ru": {"count": 5, "shortest_Å": 2.64, "mean_Å": 2.73}, "W": {"count": 5, "shortest_Å": 2.76, "mean_Å": 3.03}}, "charge_e": 1.63, "volume_Å³": 4.9, "moment_μB": 0.0}, "at_the_start": {"neighbours": {"N": {"count": 2, "shortest_Å": 2.16, "mean_Å": 2.17}, "Ru": {"count": 4, "shortest_Å": 2.61, "mean_Å": 2.73}, "W": {"count": 5, "shortest_Å": 2.73, "mean_Å": 3.04}}, "charge_e": 1.63, "volume_Å³": 5.2, "moment_μB": 0.0, "atoms_near": "N -0.60 -0.46 -2.03; N -1.94 -0.86 0.49; Ru -0.58 2.54 -0.10; Ru 2.49 -0.26 -0.99; W -2.45 0.26 -1.18; Ru 1.85 1.86 0.78; Ru 0.81 -2.01 -1.90; W -1.09 -1.81 2.05; W 1.34 -2.60 0.75; W 2.41 -0.25 1.92; N 0.87 -1.57 2.59; W 1.58 2.44 -1.80; Ru 1.14 0.17 -3.29; N -0.66 -3.37 0.79; N 3.07 -1.67 0.49; Ru -2.86 -0.02 2.15"}}, "notes_on_the_results": {"doubts": ["The host settled by 0.3 eV around this guest, so its cell is no longer quite the one that other guests met."]}}], "run_times": ["r²SCAN relaxations and elastic bands in our DFT code, for a hop into a vacancy, 3 runs (107 atoms): 35 to 79 s each on one H200.", "searches for lower electronic states, and single points in r²SCAN, PBEsol and RPBE, in our DFT code, 6 runs (107 to 108 atoms): 39 to 167 s each on one H200.", "a search for paths on the learned potential PET-MAD-S 1.6, 4 runs (107 atoms): 68 to 834 s each on 4 vCPUs (AMD EPYC, Intel Xeon).", "r²SCAN relaxations and elastic bands in our DFT code, for a hop into a vacancy, 5 runs (107 atoms): 25 to 46 s each on one H100.", "searches for lower electronic states, and single points in r²SCAN, PBEsol and RPBE, in our DFT code, 10 runs (107 to 108 atoms): 37 to 112 s each on one H100.", "r²SCAN relaxations in our DFT code, of a guest on the host's site, 4 runs (108 atoms): 163 to 428 s each on 8 vCPUs (AMD EPYC 9755).", "r²SCAN relaxation of an element's crystal in our DFT code, 3 runs (1 to 2 atoms): 7 to 12 s each on 8 vCPUs (AMD EPYC).", "PBEsol relaxation of an element's crystal in our DFT code, 3 runs (1 to 2 atoms): 6 to 9 s each on 8 vCPUs (AMD EPYC).", "RPBE relaxation of an element's crystal in our DFT code, 3 runs (1 to 2 atoms): 7 to 8 s each on 8 vCPUs (AMD EPYC)."]}